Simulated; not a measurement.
{"formula": "Sc6PdIn2", "space_group": "P-62m", "property": "optical response and colour of a metal", "method": {"name": "r²SCAN", "program": "dft", "known_error": "In our tests on 21 metals, its reflectance near 633 nm missed the measured one by 4 percentage points in the median, but by 19 to 28 in copper, TiN and AuAl₂, and in an earlier test by 38 in VN."}, "notes": ["The spectrum is that of independent particles, without local fields or spin–orbit coupling. The free electrons' damping isn't calculated, but taken as 0.1 eV. The transitions between bands are smeared by 0.1 eV, and their lifetimes, which would smooth peaks and dips, are left out.", "A reflectance is a flat surface's at normal incidence, and the colour is that of its mirror reflection in daylight. They and ε are means over polarisations. The film is free-standing and has that mean ε, and the sunlight is AM1.5G. The sphere is far smaller than the wavelength, and a value for a range is a mean over photon energy.", "These are the figures of the magnetic order that is given, and can change much with that order. The plasma energy and colour can be far off if the moments are false.", "The lowest plasmon is taken as the first energy at which ε₁ rises through zero with an ε₂ under 2, or under 5 if that zero is sharp. The strongest peak of energy loss can lie far higher. Over 8 eV ε₁ often grazes zero, so the plasmon can be many eV wide, and another zero could have counted. Its energy hasn't been tested against measurement.", "The remaining notes are on the crystal's structure and ground state.", "r²SCAN can give a metal moments that are too large, or that the real one lacks, and can choose the wrong order."], "values": {"unscreened_plasma_energy_of_free_electrons_eV": 2.86, "least_unscreened_plasma_energy_over_polarisations_eV": 1.5, "polarisation_of_plasmon_and_onset": "along c", "lowest_plasmon_eV": 12.74, "interband_onset_eV": null, "reflectance_percent": {"450 nm": 43, "550 nm": 44, "633 nm": 49, "650 nm": 50}, "permittivity_at_633_nm": {"ε1": -0.48, "ε2": 14}, "interband_ε2": {"0.5 eV": 36, "0.75 eV": 29, "1 eV": 31, "1.25 eV": 21, "1.5 eV": 18, "2 eV": 14, "3 eV": 10, "5 eV": 6.6}, "plasmonic_quality_−ε1/ε2_at_633_nm": 0.03, "colour_CIELAB": {"L*": 73, "a*": 1, "b*": 3, "C*": 3}, "sunlight_absorbed_by_an_opaque_piece_percent": 48, "daylight_through_a_10_nm_film_percent": 34, "width_of_hyperbolic_range_eV": 0.0, "absorption_of_a_small_sphere_in_water_um2_per_um3": {"400 to 700 nm": 20, "700 to 1350 nm": 6.5}, "mean_interband_ε2_from_800_to_2500_nm": 27}, "structure": {"cell": {"a": 8.201, "c": 3.52}, "sites": [["Sc", "3f", 0.3934, 0, 0], ["Sc", "3g", 0.7492, 0, 0.5], ["Pd", "1a", 0, 0, 0], ["In", "2d", "1/3", "2/3", 0.5]], "relaxed_in": "r²SCAN", "starting_structure": "a calculated one from the Alexandria database"}, "ground_state": {"method": "r²SCAN", "program": "dft", "energy_above_hull_meV_per_atom": 20, "magnetic_order": "ferromagnetic"}, "notes_on_the_results": {"notes": ["The free electrons' plasma energy is 2.86 eV (1.5 across c and 4.5 along c). The plasmon is given for light polarised along c, where the crystal conducts best. That polarisation's ε₁ first rises through zero at 3.00 eV, but with an ε₂ of 7.7 that is too damped to count as a plasmon. The lowest zero that is sharp, or has little loss, is the plasmon at 12.74 eV.", "Up to 8 eV, the mean ε₂ of the transitions between bands has a local peak of 8.6 at 5.5 eV. For light polarised along c, the ε₂ of the transitions between bands is already over 1 at 0.3 eV, the lowest energy that is looked at, so no onset is given. A clear window, in which it stays under 1 just above the plasmon, is looked for only where the plasmon lies under 5 eV.", "The absorption of a small sphere of it in water has no strong, clear peak between 0.5 and 5 eV, but rises to 54 μm² per μm³ by 5 eV. The sphere's plasmon needs ε₁ near −3.5 and a small ε₂.", "From 0.3 eV, the lowest energy that is looked at, to 1.77 eV, ε₁ is negative for one polarisation and positive for another, and that is the widest of several such stretches. But to count as hyperbolic it has to be larger in size than ε₂ in both, and no such range is 0.05 eV wide. Within that stretch it comes nearest at 0.72 eV, where ε is 23 + 28i across c and −28 + 35i along c."]}, "run_times": {"this_property": ["r²SCAN single point with independent-particle optics (9 atoms, 504 k-points, 153 bands, k·p interpolation between the k-points, spin-polarised): 4.0 min on 4 vCPUs (AMD EPYC)."]}}